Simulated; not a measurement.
{"formula": "Na2CaOsCl8", "space_group": "P2/m", "property": "effective masses", "method": {"name": "r²SCAN+rVV10 without spin–orbit coupling or phonons, as the bare bands' conductivity masses, averaged over each edge's carriers at 300 K", "program": "The DFT code and BoltzTraP2 26.3.1"}, "notes": ["A carrier's mass is the harmonic mean over directions.", "The distance to the next band is the least at one k-point, among the states within 0.1 eV of the edge.", "Spin–orbit coupling on its heavy atoms can change the masses markedly.", "The moments are held in their order, which a real crystal may have lost at 300 K. Another order, even of nearly the same energy, can halve or double a heavy mass.", "Values are capped at 50 mₑ. A heavier mass is only rough, and the interpolation's noise can make it far too light.", "The remaining notes are on the crystal's structure and ground state.", "Without a U, the gap in r²SCAN+rVV10 of a compound with moments on an open d shell can be several times too narrow.", "With spin–orbit coupling a gap in r²SCAN+rVV10 is usually too narrow, so it needn't be nearer the real one than the gap without.", "The magnetic orders were compared without spin–orbit coupling, which is strong on Os, and can change which is lowest.", "r²SCAN+rVV10 can choose the wrong magnetic order, or give one to a crystal that really has none."], "caution": "Some of these results are doubtful; see the notes after them.", "values": {"electron_mass_mₑ": 45, "electron_masses_by_direction_mₑ": {"at 5° from [101]": 20, "along b": "over 50", "at 7° from [10−1]": "over 50"}, "electron_density_of_states_mass_mₑ": 14, "effective_density_of_conduction_states_at_300_K_per_cm3": 1.3e+21, "distance_to_the_next_conduction_band_of_its_spin_eV": 0.02, "hole_mass_mₑ": 39, "hole_masses_by_direction_mₑ": {"at 17° from [10−1]": 23, "at 15° from [101]": 45, "along b": "over 50"}, "hole_density_of_states_mass_mₑ": 13, "effective_density_of_valence_states_at_300_K_per_cm3": 1.2e+21, "distance_to_the_next_valence_band_of_its_spin_eV": 0.45}, "structure": {"cell": {"a": 6.023, "b": 7.914, "c": 6.277, "beta": 90.96}, "sites": [["Na", "2i", 0, 0.2489, 0], ["Ca", "1g", 0.5, 0, 0.5], ["Os", "1h", 0.5, 0.5, 0.5], ["Cl", "2m", 0.2359, 0, 0.1672], ["Cl", "2n", 0.2836, 0.5, 0.1927], ["Cl", "4o", 0.2729, 0.2879, 0.6451]], "relaxed_in": "r²SCAN+rVV10", "starting_structure": "a calculated one from the Alexandria database"}, "ground_state": {"method": "r²SCAN+rVV10", "program": "dft", "energy_above_hull_meV_per_atom": 62, "magnetic_order": "antiferromagnetic"}, "notes_on_the_results": {"notes": ["Electrons: 20.4 mₑ at 5° from [101], 89 along b and 170 at 7° from [10−1], with a harmonic mean of 45.3. Their density-of-states mass, with all bands and valleys, is 13.8 mₑ. At the edge's own wavevector, the next band of its spin lies 0.09 eV higher. Among the states within 0.1 eV of the edge, that vertical distance falls to about 0.02 eV.", "Holes: 22.9 mₑ at 17° from [10−1], 44.8 at 15° from [101] and 94 along b, with a harmonic mean of 39.2. Their density-of-states mass, with all bands and valleys, is 13.0 mₑ. At the edge's own wavevector, the next band of its spin lies 0.52 eV lower. Among the states within 0.1 eV of the edge, that vertical distance falls to about 0.45 eV.", "The gap of these bands, 0.72 eV, is well under HSE06's, 1.88, so their edges may be other states than the real ones, or have other shapes.", "The magnetic cell is twice as large as the crystal's primitive cell. That folds the bands, so the next band can be the same one, brought from another wavevector.", "The remaining notes are on the crystal's structure and ground state.", "By the formula's charges, its Os has four 5d electrons, and in an octahedron spin–orbit coupling usually leaves such an ion with no moment (J = 0). So the real crystal may well have no moments on Os, and no order of them. In our tests K₂OsBr₆ and Ba₂YIrO₆ kept their moments even with the coupling, though both are really non-magnetic (Warzanowski et al., doi:10.1103/PhysRevB.108.125120, 2023; and Hammerath et al., arXiv:1707.06027, 2017)."], "on_the_method": {"known_error": "We have no test on magnets or on bands as narrow as its electrons' and holes', whose masses depend strongly on the functional, and whose real carriers often hop as small polarons."}}, "run_times": {"this_property": ["r²SCAN+rVV10 single point with band energies, 4 runs (24 atoms, 72 k-points, spin-polarised): from 32 s (bands at 32 k-points) to 2.5 min (bands at 320 k-points) on 16 vCPUs (Intel Xeon), summing to 5.6 min.", "BoltzTraP2, band interpolation and Boltzmann transport (24 atoms, 8 bands, 37 irreducible k-points): 3 s on 4 vCPUs (AMD EPYC).", "Together these used 90 vCPU-minutes."]}}